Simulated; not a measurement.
{"formula": "CsDyCdSe3", "space_group": "Cmcm", "property": "relaxed structure and ground state", "method": {"name": "optB86b-vdW", "program": "VASP 6.6.1", "in_general": "The crystal is relaxed with density functional theory in VASP, a plane-wave PAW code, using optB86b-vdW, a nonlocal van der Waals functional, with spin. DFT starts from a learned potential's guess (PET-MAD or PET-OMat) where that lies near the starting structure, and from the starting structure too where the guess goes far. A few collinear magnetic orders are tried wherever a moment survives, and the relaxation keeps the starting symmetry unless such an order lowers it. All this is at 0 K, for perfectly ordered crystals, without zero-point energy, spin–orbit coupling or a Hubbard U. VASP gives the energies, forces and stresses, and our own optimiser moves the atoms and the cell, with the stress corrected for the finite cutoff.", "caveats": ["Holding 4f in the core can leave false steps in formation energy against La and Lu, which keep it in the valence. We haven't measured them in optB86b-vdW. A frozen 4f shell overstates the lanthanides' contraction. In our r²SCAN tests against measured cells, insulators' volumes were typically 2% too large with Pr or Nd and 1 to 2% too small with Dy to Tm, against 0.5% too large with Y, La or Lu.", "Our PAW files hold the 4f electrons of Dy in the core, as those of a trivalent ion, so its 4f moments and levels are left out unless a method treats that shell by name."]}, "notes": ["Dy is calculated as trivalent, with its 4f electrons held in the core, so their moment and levels are left out.", "Holding 4f in the core can leave false steps in formation energy against La and Lu, which keep it in the valence. We haven't measured them in optB86b-vdW. A frozen 4f shell overstates the lanthanides' contraction. In our r²SCAN tests against measured cells, insulators' volumes were typically 2% too large with Pr or Nd and 1 to 2% too small with Dy to Tm, against 0.5% too large with Y, La or Lu."], "values": {"volume_Å3_per_atom": 30.85, "density_g_per_cm3": 5.78, "formation_energy_eV_per_atom": -1.403, "band_gap_eV": 2.05, "least_direct_gap_eV": 2.05, "magnetic_order_without_4f_moments": "none"}, "structure": {"cell": {"a": 4.24, "b": 15.821, "c": 11.039}, "sites": [["Cs", "4c", 0, 0.2556, 0.25], ["Dy", "4a", 0, 0, 0], ["Cd", "4c", 0, 0.5422, 0.25], ["Se", "4c", 0, 0.9385, 0.25], ["Se", "8f", 0, 0.3783, 0.5432]], "relaxed_in": "optB86b-vdW", "starting_structure": "a measured one from the Crystallography Open Database", "before_relaxation": {"space_group": "Cmcm", "cell": {"a": 4.242, "b": 15.827, "c": 11.083}, "sites": [["Cs", "4c", 0, 0.2574, 0.25], ["Dy", "4a", 0, 0, 0], ["Cd", "4c", 0, 0.5417, 0.25], ["Se", "4c", 0, 0.9402, 0.25], ["Se", "8f", 0, 0.3798, 0.5453]]}}, "measured": ["Measured at 153 K: a = 4.242 Å, b = 15.827 Å and c = 11.083 Å (Mitchell et al., Inorganic Chemistry, 2003; COD 4313794). The relaxed volume is 0.5% smaller. In the measured cell, the relaxed fractional coordinates put every atom within 0.04 Å of its measured place."], "notes_on_the_results": {"notes": ["Relaxed CsDyCdSe₃: space group Cmcm, 12 atoms in the primitive cell, 30.85 Å³ per atom, 5.78 g/cm³", "Neighbours: Cs has 8 Se (2 at 3.59 and 6 at 3.77 Å). Dy has 6 Se (4 at 2.90 and 2 at 2.93 Å) [DySe₆ octahedron, angles 86 to 94°]. Cd has 4 Se (2 at 2.61 and 2 at 2.68 Å) [CdSe₄ tetrahedron, angles 104 to 122°]. Se1 has 2 Cd at 2.68 Å, 2 Dy at 2.93 Å and 2 Cs at 3.59 Å. Se2 has 1 Cd at 2.61 Å, 2 Dy at 2.90 Å and 3 Cs at 3.77 Å. The shortest Dy–Cd distance is 3.54 Å and Cs–Cd 3.99 Å.", "Formation energy: −1.403 eV per atom, from bcc Cs (space group Im-3m), hcp Dy (space group P6_3/mmc), hcp Cd (space group P6_3/mmc) and trigonal Se (space group P3_121).", "Magnetism: no moments survive from a start with parallel spins. Dy's 4f moment is left out, since its 4f electrons are held in the core.", "Band gap (optB86b-vdW): 2.05 eV, direct, at Γ."]}, "run_times": {"this_calculation": ["VASP, optB86b-vdW single point, 2 runs (12 atoms): 62 s (20 k-points, spin-polarised, light settings) and 2.5 min (81 k-points) on 16 vCPUs.", "The learned potential PET-OMat, finite-difference Hessian to precondition DFT's relaxation (12 atoms): 8 s on 4 vCPUs (Intel Xeon).", "VASP, optB86b-vdW relaxation (12 atoms, 20 k-points, 4 steps): 3.5 min on 16 vCPUs (Intel Xeon).", "VASP, optB86b-vdW single point with band energies (12 atoms, 24 k-points, bands at 53 k-points): 3.9 min on 16 vCPUs (Intel Xeon).", "Together these used 2.9 vCPU-hours."]}}